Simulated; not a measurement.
{"formula": "Tl2MgMnCl6", "space_group": "P2_1/c", "property": "electric field gradients and quadrupole couplings", "method": {"name": "r²SCAN+U+rVV10 (U = 1.7 eV on Mn)", "program": "dft", "known_error": "In our tests on 74 crystals, none a known magnet or with a U, 83 quadrupole couplings lay typically 10% from the measured ones, but small ones can be far off, and in four salts with nearly degenerate d orbitals Fe's Mössbauer splittings were mostly 1.6 to 3 times too large."}, "notes": ["The gradients are for atoms at rest. Vzz is the tensor's principal value of largest size. A coupling is the size of eQVzz/h, for the isotope's tabulated quadrupole moment Q (Stone, IAEA, INDC(NDS)-0833, 2021). A site's number counts its element's sites in the structure's order.", "Spin–orbit coupling is left out, which can move the gradients at and beside Tl. In our tests it moved some heavy elements' by next to nothing, and Bi's in Bi₂Se₃ by over half.", "We haven't compared a gradient at Tl with measurement, so the known error doesn't cover it.", "The gradients are those of the magnetic state, whose order, uneven filling of the orbitals or slight distortion can give a site a gradient or an asymmetry that the structure's symmetry forbids. Where it makes a site's atoms differ, the largest is given. An NQR line leaves out the hyperfine field of that order, which would split it.", "The remaining notes are on the crystal's structure and ground state.", "In our tests on five chlorides and bromides, the gap in r²SCAN with a U was up to 1.5 eV too narrow.", "With spin–orbit coupling a gap in r²SCAN+U+rVV10 is usually too narrow, so it needn't be nearer the real one than the gap without.", "r²SCAN+U+rVV10 can choose the wrong magnetic order, or give one to a crystal that really has none."], "values": {"sites": {"Tl": {"Vzz_1e21_V_per_m2": 4.07, "asymmetry": 0.59}, "Mg": {"Vzz_1e21_V_per_m2": 0.075, "asymmetry": 0.27, "isotope": "25Mg", "quadrupole_coupling_size_MHz": 0.36, "highest_NQR_line_MHz": 0.106}, "Mn": {"Vzz_1e21_V_per_m2": 0.25, "asymmetry": 0.29, "isotope": "55Mn", "quadrupole_coupling_size_MHz": 2.02, "highest_NQR_line_MHz": 0.597}, "Cl1": {"Vzz_1e21_V_per_m2": 7.69, "asymmetry": 0.07, "Vzz_axis": "along its bonds to Mg and Mn", "isotope": "35Cl", "quadrupole_coupling_size_MHz": 15.2, "highest_NQR_line_MHz": 7.6}, "Cl2": {"Vzz_1e21_V_per_m2": 7.72, "asymmetry": 0.03, "Vzz_axis": "along its bonds to Mg and Mn", "isotope": "35Cl", "quadrupole_coupling_size_MHz": 15.3, "highest_NQR_line_MHz": 7.63}, "Cl3": {"Vzz_1e21_V_per_m2": 7.73, "asymmetry": 0.04, "Vzz_axis": "along its bonds to Mg and Mn", "isotope": "35Cl", "quadrupole_coupling_size_MHz": 15.3, "highest_NQR_line_MHz": 7.63}}}, "structure": {"cell": {"a": 7.001, "b": 7, "c": 12.185, "beta": 125.06}, "sites": [["Tl", "4e", 0.254, 0.0257, 0.75], ["Mg", "2a", 0, 0, 0], ["Mn", "2d", 0.5, 0, 0.5], ["Cl", "4e", 0.2067, 0.0007, 0.2483], ["Cl", "4e", 0.2384, 0.721, 0.0207], ["Cl", "4e", 0.2998, 0.2179, 0.021]], "relaxed_in": "r²SCAN+U+rVV10 (U = 1.7 eV on Mn)", "starting_structure": "a calculated one from the Alexandria database"}, "ground_state": {"method": "r²SCAN+U+rVV10", "program": "dft", "energy_above_hull_meV_per_atom": 13, "magnetic_order": "antiferromagnetic"}, "notes_on_the_results": {"notes": ["By Löwdin's projections, Cl1's p orbital along the axis of Vzz holds 1.84 electrons, and the two across it 1.89 each on average; Cl2's p orbital along the axis of Vzz holds 1.84 electrons, and the two across it 1.89 each on average; Cl3's p orbital along the axis of Vzz holds 1.84 electrons, and the two across it 1.89 each on average. These counts move charge from anions to cations, so they compare only between sites with like neighbours, and to about 0.03 electron. In our tests an imbalance of under 0.2 electron followed the gradient poorly."]}, "run_times": {"this_property": ["r²SCAN+U+rVV10 single point with electric field gradients (20 atoms, 90 k-points, spin-polarised): 66 s on 16 vCPUs (Intel Xeon).", "r²SCAN+U+rVV10 single point (20 atoms, 90 k-points, spin-polarised): 1.7 min on 16 vCPUs (Intel Xeon).", "Together these used 45 vCPU-minutes."]}}